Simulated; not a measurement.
{"formula": "Mn3B7O13F", "space_group": "R3c", "property": "infrared spectrum", "method": {"name": "r²SCAN+U (U = 1.7 eV on Mn), from the harmonic vibrations at Γ and the Born charges, with those charges from Berry phases, and with the electronic permittivity in HSE06", "program": "dft", "known_error": "In our tests of r²SCAN on 200 measured infrared and Raman lines of 41 crystals, half of the frequencies were within 1.6% and nine in ten within 7%, soft ones worst, but no intensity was compared with a measurement; none of those tests was on a magnet."}, "notes": ["In our tests HSE06's electronic permittivity was 5% below the measured one in MnO, and 7 to 25% below PBEsol+U's in four oxides.", "By symmetry, the optical modes are 23A1 + 47E, seen in both Raman and infrared spectra; and 24A2, seen in neither.", "Only a few kinds of bond are examined in naming a mode's motion, so it may also stretch others.", "The magnetic order has less symmetry than the atoms, and the modes are averaged over its domains, so any splitting that it causes is left out.", "The lines are at their harmonic, transverse frequencies. Stability away from Γ wasn't calculated. Intensities are areas, averaged over directions and for a mole of the formula as it's written. A relative one has the largest as 100, and is null where symmetry forbids the line. Brackets give the direction of the field that is absorbed. Only the main shares of the kinetic energy are given.", "The remaining notes are on the crystal's structure and ground state.", "In our tests on oxides of divalent Mn or Ni, the gap in r²SCAN with a U was mostly too narrow, by up to 1.8 eV.", "r²SCAN+U can choose the wrong magnetic order, or give one to a crystal that really has none."], "caution": "Some of these results are doubtful; see the notes after them.", "structure": {"cell": {"a": 8.627, "c": 21.393}, "sites": [["Mn", "18b", 0.0559, 0.527, 0], ["B", "6a", 0, 0, 0.112], ["B", "18b", 0.0057, 0.4995, 0.2595], ["B", "18b", 0.0996, 0.2028, 0.4809], ["O", "6a", 0, 0, 0.4966], ["O", "18b", 0.0008, 0.1588, 0.6145], ["O", "18b", 0.0242, 0.2274, 0.9239], ["O", "18b", 0.0265, 0.4462, 0.6977], ["O", "18b", 0.0729, 0.3771, 0.1379], ["F", "6a", 0, 0, 0.3026]], "relaxed_in": "r²SCAN+U (U = 1.7 eV on Mn)", "starting_structure": "a guess, made by putting other elements into another crystal's structure, and relaxing or resizing it with learned potentials"}, "values": {"infrared_active_lines": 70, "strongest_line_cm-1": 932, "its_intensity_km_per_mol": 2717, "total_intensity_km_per_mol": 20533, "highest_polar_longitudinal_frequency_cm-1": 1420, "lines": [{"frequency_cm-1": 102, "symmetry": "E (⊥ c)", "relative_intensity": 0, "raman_active": true, "kinetic_energy": "Mn 82%"}, {"frequency_cm-1": 128, "symmetry": "E (⊥ c)", "relative_intensity": 0, "raman_active": true, "kinetic_energy": "Mn 73%, O 19%"}, {"frequency_cm-1": 132, "symmetry": "A2", "relative_intensity": null, "raman_active": false, "kinetic_energy": "Mn 49%, F 48%"}, {"frequency_cm-1": 151, "symmetry": "E (⊥ c)", "relative_intensity": 2, "raman_active": true, "kinetic_energy": "Mn 48%, O 40%"}, {"frequency_cm-1": 151, "symmetry": "A1 (∥ c)", "relative_intensity": 0, "raman_active": true, "kinetic_energy": "Mn 41%, F 35%, O 19%"}, {"frequency_cm-1": 159, "symmetry": "A2", "relative_intensity": null, "raman_active": false, "kinetic_energy": "Mn 80%, O 16%"}, {"frequency_cm-1": 161, "symmetry": "E (⊥ c)", "relative_intensity": 0, "raman_active": true, "kinetic_energy": "Mn 70%, O 23%"}, {"frequency_cm-1": 162, "symmetry": "A1 (∥ c)", "relative_intensity": 0, "raman_active": true, "kinetic_energy": "O 75%"}, {"frequency_cm-1": 183, "symmetry": "E (⊥ c)", "relative_intensity": 0, "raman_active": true, "kinetic_energy": "Mn 75%, O 19%"}, {"frequency_cm-1": 185, "symmetry": "A1 (∥ c)", "relative_intensity": 0, "raman_active": true, "kinetic_energy": "Mn 79%, O 16%"}, {"frequency_cm-1": 189, "symmetry": "E (⊥ c)", "relative_intensity": 6, "raman_active": true, "kinetic_energy": "O 53%, Mn 37%"}, {"frequency_cm-1": 202, "symmetry": "A2", "relative_intensity": null, "raman_active": false, "kinetic_energy": "O 45%, Mn 39%, B 15%"}, {"frequency_cm-1": 208, "symmetry": "E (⊥ c)", "relative_intensity": 4, "raman_active": true, "kinetic_energy": "O 61%, Mn 25%"}, {"frequency_cm-1": 213, "symmetry": "A1 (∥ c)", "relative_intensity": 6, "raman_active": true, "kinetic_energy": "Mn 44%, O 43%"}, {"frequency_cm-1": 215, "symmetry": "E (⊥ c)", "relative_intensity": 4, "raman_active": true, "kinetic_energy": "Mn 56%, O 35%"}, {"frequency_cm-1": 216, "symmetry": "A1 (∥ c)", "relative_intensity": 8, "raman_active": true, "kinetic_energy": "Mn 40%, F 34%, O 21%"}, {"frequency_cm-1": 225, "symmetry": "A2", "relative_intensity": null, "raman_active": false, "kinetic_energy": "Mn 40%, O 32%, F 21%"}, {"frequency_cm-1": 232, "symmetry": "E (⊥ c)", "relative_intensity": 11, "raman_active": true, "kinetic_energy": "O 59%, Mn 27%"}, {"frequency_cm-1": 246, "symmetry": "A1 (∥ c)", "relative_intensity": 0, "raman_active": true, "kinetic_energy": "Mn 46%, O 28%, F 20%"}, {"frequency_cm-1": 252, "symmetry": "A2", "relative_intensity": null, "raman_active": false, "kinetic_energy": "Mn 54%, F 30%"}, {"frequency_cm-1": 274, "symmetry": "E (⊥ c)", "relative_intensity": 12, "raman_active": true, "kinetic_energy": "F 76%"}, {"frequency_cm-1": 278, "symmetry": "A2", "relative_intensity": null, "raman_active": false, "kinetic_energy": "O 79%, Mn 16%"}, {"frequency_cm-1": 282, "symmetry": "E (⊥ c)", "relative_intensity": 1, "raman_active": true, "kinetic_energy": "F 73%, Mn 15%"}, {"frequency_cm-1": 301, "symmetry": "E (⊥ c)", "relative_intensity": 1, "raman_active": true, "kinetic_energy": "O 63%, F 19%"}, {"frequency_cm-1": 306, "symmetry": "A2", "relative_intensity": null, "raman_active": false, "kinetic_energy": "O 76%"}, {"frequency_cm-1": 327, "symmetry": "E (⊥ c)", "relative_intensity": 0, "raman_active": true, "kinetic_energy": "O 87%"}, {"frequency_cm-1": 342, "symmetry": "A1 (∥ c)", "relative_intensity": 0, "raman_active": true, "kinetic_energy": "O 89%"}, {"frequency_cm-1": 347, "symmetry": "E (⊥ c)", "relative_intensity": 1, "raman_active": true, "kinetic_energy": "O 87%"}, {"frequency_cm-1": 360, "symmetry": "A2", "relative_intensity": null, "raman_active": false, "kinetic_energy": "O 86%"}, {"frequency_cm-1": 365, "symmetry": "E (⊥ c)", "relative_intensity": 0, "raman_active": true, "kinetic_energy": "O 80%, B 18%"}, {"frequency_cm-1": 380, "symmetry": "A1 (∥ c)", "relative_intensity": 0, "raman_active": true, "kinetic_energy": "O 90%"}, {"frequency_cm-1": 394, "symmetry": "E (⊥ c)", "relative_intensity": 1, "raman_active": true, "kinetic_energy": "O 89%"}, {"frequency_cm-1": 421, "symmetry": "E (⊥ c)", "relative_intensity": 4, "raman_active": true, "kinetic_energy": "O 88%"}, {"frequency_cm-1": 439, "symmetry": "A2", "relative_intensity": null, "raman_active": false, "kinetic_energy": "O 84%"}, {"frequency_cm-1": 440, "symmetry": "A1 (∥ c)", "relative_intensity": 2, "raman_active": true, "kinetic_energy": "O 88%"}, {"frequency_cm-1": 447, "symmetry": "E (⊥ c)", "relative_intensity": 0, "raman_active": true, "kinetic_energy": "O 82%, B 15%"}, {"frequency_cm-1": 462, "symmetry": "E (⊥ c)", "relative_intensity": 0, "raman_active": true, "kinetic_energy": "O 82%, B 18%"}, {"frequency_cm-1": 482, "symmetry": "A2", "relative_intensity": null, "raman_active": false, "kinetic_energy": "O 87%"}, {"frequency_cm-1": 485, "symmetry": "E (⊥ c)", "relative_intensity": 0, "raman_active": true, "kinetic_energy": "O 82%, B 17%"}, {"frequency_cm-1": 516, "symmetry": "E (⊥ c)", "relative_intensity": 0, "raman_active": true, "kinetic_energy": "O 80%, B 18%"}, {"frequency_cm-1": 518, "symmetry": "A2", "relative_intensity": null, "raman_active": false, "kinetic_energy": "O 72%, B 27%"}, {"frequency_cm-1": 526, "symmetry": "A1 (∥ c)", "relative_intensity": 0, "raman_active": true, "kinetic_energy": "O 90%"}, {"frequency_cm-1": 536, "symmetry": "A2", "relative_intensity": null, "raman_active": false, "kinetic_energy": "O 75%, B 22%"}, {"frequency_cm-1": 555, "symmetry": "E (⊥ c)", "relative_intensity": 3, "raman_active": true, "kinetic_energy": "O 74%, B 25%"}, {"frequency_cm-1": 560, "symmetry": "A1 (∥ c)", "relative_intensity": 1, "raman_active": true, "kinetic_energy": "O 64%, B 35%"}, {"frequency_cm-1": 582, "symmetry": "E (⊥ c)", "relative_intensity": 0, "raman_active": true, "kinetic_energy": "O 60%, B 39%"}, {"frequency_cm-1": 586, "symmetry": "A2", "relative_intensity": null, "raman_active": false, "kinetic_energy": "O 66%, B 34%"}, {"frequency_cm-1": 596, "symmetry": "E (⊥ c)", "relative_intensity": 0, "raman_active": true, "kinetic_energy": "O 79%, B 20%"}, {"frequency_cm-1": 615, "symmetry": "E (⊥ c)", "relative_intensity": 6, "raman_active": true, "kinetic_energy": "O 65%, B 35%"}, {"frequency_cm-1": 622, "symmetry": "A1 (∥ c)", "relative_intensity": 4, "raman_active": true, "kinetic_energy": "O 73%, B 27%"}, {"frequency_cm-1": 627, "symmetry": "E (⊥ c)", "relative_intensity": 4, "raman_active": true, "kinetic_energy": "O 54%, B 45%"}, {"frequency_cm-1": 629, "symmetry": "A2", "relative_intensity": null, "raman_active": false, "kinetic_energy": "O 54%, B 46%"}, {"frequency_cm-1": 641, "symmetry": "A1 (∥ c)", "relative_intensity": 4, "raman_active": true, "kinetic_energy": "O 65%, B 34%"}, {"frequency_cm-1": 667, "symmetry": "A1 (∥ c)", "relative_intensity": 0, "raman_active": true, "kinetic_energy": "O 62%, B 37%"}, {"frequency_cm-1": 669, "symmetry": "E (⊥ c)", "relative_intensity": 10, "raman_active": true, "kinetic_energy": "B 61%, O 39%"}, {"frequency_cm-1": 673, "symmetry": "A2", "relative_intensity": null, "raman_active": false, "kinetic_energy": "O 76%, B 24%"}, {"frequency_cm-1": 706, "symmetry": "E (⊥ c)", "relative_intensity": 19, "raman_active": true, "kinetic_energy": "O 85%, B 15%"}, {"frequency_cm-1": 723, "symmetry": "E (⊥ c)", "relative_intensity": 5, "raman_active": true, "kinetic_energy": "O 84%, B 16%"}, {"frequency_cm-1": 733, "symmetry": "A2", "relative_intensity": null, "raman_active": false, "kinetic_energy": "O 71%, B 29%"}, {"frequency_cm-1": 753, "symmetry": "E (⊥ c)", "relative_intensity": 0, "raman_active": true, "kinetic_energy": "O 71%, B 29%", "motion": "stretches B–O"}, {"frequency_cm-1": 760, "symmetry": "A2", "relative_intensity": null, "raman_active": false, "kinetic_energy": "O 72%, B 28%"}, {"frequency_cm-1": 780, "symmetry": "A1 (∥ c)", "relative_intensity": 2, "raman_active": true, "kinetic_energy": "O 85%, B 15%"}, {"frequency_cm-1": 786, "symmetry": "E (⊥ c)", "relative_intensity": 0, "raman_active": true, "kinetic_energy": "O 84%, B 16%"}, {"frequency_cm-1": 793, "symmetry": "E (⊥ c)", "relative_intensity": 3, "raman_active": true, "kinetic_energy": "O 89%"}, {"frequency_cm-1": 851, "symmetry": "E (⊥ c)", "relative_intensity": 2, "raman_active": true, "kinetic_energy": "O 85%, B 15%"}, {"frequency_cm-1": 855, "symmetry": "A1 (∥ c)", "relative_intensity": 17, "raman_active": true, "kinetic_energy": "O 60%, B 40%"}, {"frequency_cm-1": 874, "symmetry": "E (⊥ c)", "relative_intensity": 51, "raman_active": true, "kinetic_energy": "O 72%, B 28%"}, {"frequency_cm-1": 916, "symmetry": "E (⊥ c)", "relative_intensity": 67, "raman_active": true, "kinetic_energy": "B 65%, O 35%", "motion": "stretches B–O"}, {"frequency_cm-1": 932, "symmetry": "E (⊥ c)", "relative_intensity": 100, "raman_active": true, "kinetic_energy": "B 54%, O 46%", "motion": "stretches B–O"}, {"frequency_cm-1": 936, "symmetry": "A1 (∥ c)", "relative_intensity": 26, "raman_active": true, "kinetic_energy": "O 50%, B 50%", "motion": "stretches B–O"}, {"frequency_cm-1": 938, "symmetry": "E (⊥ c)", "relative_intensity": 5, "raman_active": true, "kinetic_energy": "B 54%, O 46%", "motion": "stretches B–O"}, {"frequency_cm-1": 945, "symmetry": "A2", "relative_intensity": null, "raman_active": false, "kinetic_energy": "B 58%, O 42%", "motion": "stretches B–O"}, {"frequency_cm-1": 949, "symmetry": "A1 (∥ c)", "relative_intensity": 73, "raman_active": true, "kinetic_energy": "O 52%, B 48%", "motion": "stretches B–O"}, {"frequency_cm-1": 952, "symmetry": "A2", "relative_intensity": null, "raman_active": false, "kinetic_energy": "B 51%, O 49%", "motion": "stretches B–O"}, {"frequency_cm-1": 962, "symmetry": "E (⊥ c)", "relative_intensity": 0, "raman_active": true, "kinetic_energy": "O 62%, B 38%", "motion": "stretches B–O"}, {"frequency_cm-1": 978, "symmetry": "E (⊥ c)", "relative_intensity": 90, "raman_active": true, "kinetic_energy": "O 56%, B 44%", "motion": "stretches B–O"}, {"frequency_cm-1": 978, "symmetry": "A1 (∥ c)", "relative_intensity": 50, "raman_active": true, "kinetic_energy": "B 59%, O 41%", "motion": "stretches B–O"}, {"frequency_cm-1": 1019, "symmetry": "A1 (∥ c)", "relative_intensity": 17, "raman_active": true, "kinetic_energy": "B 66%, O 34%", "motion": "stretches B–O"}, {"frequency_cm-1": 1020, "symmetry": "A2", "relative_intensity": null, "raman_active": false, "kinetic_energy": "B 51%, O 49%", "motion": "stretches B–O"}, {"frequency_cm-1": 1038, "symmetry": "A1 (∥ c)", "relative_intensity": 2, "raman_active": true, "kinetic_energy": "B 83%, O 17%", "motion": "stretches B–O"}, {"frequency_cm-1": 1042, "symmetry": "E (⊥ c)", "relative_intensity": 3, "raman_active": true, "kinetic_energy": "B 81%, O 19%", "motion": "stretches B–O"}, {"frequency_cm-1": 1061, "symmetry": "A2", "relative_intensity": null, "raman_active": false, "kinetic_energy": "B 52%, O 48%", "motion": "stretches B–O"}, {"frequency_cm-1": 1062, "symmetry": "E (⊥ c)", "relative_intensity": 5, "raman_active": true, "kinetic_energy": "B 77%, O 23%", "motion": "stretches B–O"}, {"frequency_cm-1": 1080, "symmetry": "E (⊥ c)", "relative_intensity": 0, "raman_active": true, "kinetic_energy": "B 64%, O 35%", "motion": "stretches B–O"}, {"frequency_cm-1": 1088, "symmetry": "A1 (∥ c)", "relative_intensity": 2, "raman_active": true, "kinetic_energy": "O 57%, B 43%", "motion": "stretches B–O"}, {"frequency_cm-1": 1105, "symmetry": "A2", "relative_intensity": null, "raman_active": false, "kinetic_energy": "B 69%, O 31%", "motion": "stretches B–O"}, {"frequency_cm-1": 1111, "symmetry": "E (⊥ c)", "relative_intensity": 0, "raman_active": true, "kinetic_energy": "B 67%, O 33%", "motion": "stretches B–O"}, {"frequency_cm-1": 1133, "symmetry": "A1 (∥ c)", "relative_intensity": 11, "raman_active": true, "kinetic_energy": "B 62%, O 38%", "motion": "stretches B–O"}, {"frequency_cm-1": 1152, "symmetry": "E (⊥ c)", "relative_intensity": 17, "raman_active": true, "kinetic_energy": "B 80%, O 20%", "motion": "stretches B–O"}, {"frequency_cm-1": 1177, "symmetry": "E (⊥ c)", "relative_intensity": 30, "raman_active": true, "kinetic_energy": "B 73%, O 26%", "motion": "stretches B–O"}, {"frequency_cm-1": 1177, "symmetry": "A2", "relative_intensity": null, "raman_active": false, "kinetic_energy": "B 67%, O 33%", "motion": "stretches B–O"}, {"frequency_cm-1": 1181, "symmetry": "A2", "relative_intensity": null, "raman_active": false, "kinetic_energy": "B 60%, O 40%", "motion": "stretches B–O"}, {"frequency_cm-1": 1381, "symmetry": "E (⊥ c)", "relative_intensity": 57, "raman_active": true, "kinetic_energy": "B 72%, O 28%", "motion": "stretches B–O"}, {"frequency_cm-1": 1390, "symmetry": "E (⊥ c)", "relative_intensity": 0, "raman_active": true, "kinetic_energy": "B 73%, O 27%", "motion": "stretches B–O"}]}, "ground_state": {"method": "r²SCAN+U", "program": "dft", "energy_above_hull_meV_per_atom": 0, "magnetic_order": "antiferromagnetic", "kind_of_order_is_decided_in_this_method": false}, "notes_on_the_results": {"notes": ["The second strongest line, at 978 cm⁻¹, is 90% as strong as the strongest, so a small error could make them change places.", "The Born charges, as means over directions and each element's atoms, are 2.32 for Mn, 2.42 for B, −1.75 for O and −1.22 for F. A line's dipole needn't follow from the mean Born charges, since their principal values run from 1.67 to 2.68 for Mn, from 1.27 to 2.79 for B, from −2.52 to −0.84 for O and from −1.45 to −0.76 for F.", "The remaining notes are on the crystal's structure and ground state.", "The magnetic order is undecided, since the lowest states are too close to rank with confidence.", "The gap depends on the order: in r²SCAN+U and on the same k-points, another state, with a net moment of 5.0 μB per formula unit, has a gap that is 0.14 eV narrower."]}, "run_times": {"this_property": ["r²SCAN+U finite-difference Γ-point phonons with their ground state (48 atoms, 3×3×3 k-mesh, spin-polarised): 61 min on 16 vCPUs (AMD EPYC).", "r²SCAN+U single point with Berry-phase polarisation, 145 runs (48 atoms, 3×3×3 k-mesh, spin-polarised): 18 to 84 s each on 16 vCPUs, summing to 82 min.", "HSE06 single point (48 atoms, 9 k-points, spin-polarised): 73 s on 16 vCPUs (Intel Xeon).", "HSE06 DFPT permittivity and Born charges with their ground state (48 atoms, 9 k-points, further k-points of its own for the field's response, spin-polarised): 25 min on 32 vCPUs (Intel Xeon).", "Together these used 51 vCPU-hours."]}}